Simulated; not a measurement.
{"formula": "Sr4LaMn5O13", "space_group": "Pm", "property": "electronic permittivity and Born charges", "method": {"name": "HSE06 perturbation theory, with the ions held, on the structure from r²SCAN+U (U = 1.7 eV on Mn), in its magnetic order", "program": "dft", "known_error": "In our tests of HSE06 on 15 magnetic insulators, beside four in which it gave no value or didn't finish, the electronic permittivity was typically 6% from the measured one, and no crystal's mean error was much over 10%, except in two compounds of Eu, whose values were 20 and 51% too high."}, "notes": ["The indices and the reflectance, at normal incidence, hold well below the gap and above the vibrations, and the polarisability is by Clausius and Mossotti's relation. A single permittivity is a mean over directions, and the single index and the reflectance follow from the mean electronic permittivity. The principal indices are listed lowest first, and the birefringence is their spread.", "Tensors have x along a and y in the plane of a and b, and a Born tensor is that of the atom at its site's listed position, with a row for each direction of the field. An element's sites are numbered in the structure's order.", "The structure's stability wasn't tested in HSE06.", "The remaining notes are on the crystal's structure and ground state.", "In our tests on oxides, the gap in r²SCAN with a U missed measured ones by 0.5 eV on average, and was about as often too wide as too narrow.", "r²SCAN+U can choose the wrong magnetic order, or give one to a crystal that really has none."], "caution": "Some of these results are doubtful; see the notes after them.", "values": {"electronic_permittivity": 4.97, "refractive_index": 2.23, "principal_refractive_indices": [2.217, 2.233, 2.238], "birefringence": 0.021, "reflectance_below_the_gap": 0.145, "electronic_polarisability_Å3_per_formula_unit": 39.2, "electronic_permittivity_tensor": [[4.92, 0, -0.02], [0, 4.99, 0], [-0.02, 0, 5.0]], "born_charges_e": [{"site": "Sr1", "mean": 2.55, "tensor": [[2.79, 0, 0.16], [0, 2.4, 0], [0.41, 0, 2.46]]}, {"site": "Sr2", "mean": 2.54, "tensor": [[2.49, 0, -0.22], [0, 2.44, 0], [-0.19, 0, 2.68]]}, {"site": "Sr3", "mean": 2.51, "tensor": [[2.39, 0, 0.31], [0, 2.59, 0], [-0.36, 0, 2.54]]}, {"site": "Sr4", "mean": 2.59, "tensor": [[2.82, 0, 0.16], [0, 2.4, 0], [0.43, 0, 2.57]]}, {"site": "La", "mean": 4.15, "tensor": [[4.03, 0, -0.38], [0, 4.23, 0], [-0.28, 0, 4.2]]}, {"site": "Mn1", "mean": 3.61, "tensor": [[2.6, 0, -0.87], [0, 4.41, 0], [-1.06, 0, 3.81]]}, {"site": "Mn2", "mean": 3.38, "tensor": [[3.59, 0, 0.86], [0, 4.13, 0], [0.61, 0, 2.41]]}, {"site": "Mn3", "mean": 3.43, "tensor": [[3.34, 0, 0.95], [0, 4.24, 0], [0.89, 0, 2.71]]}, {"site": "Mn4", "mean": 3.53, "tensor": [[2.35, 0, -0.74], [0, 4.37, 0], [-0.9, 0, 3.89]]}, {"site": "Mn5", "mean": 4.13, "tensor": [[3.56, 0, -0.91], [0, 4.49, 0], [-0.19, 0, 4.34]]}, {"site": "O1", "mean": -2.49, "tensor": [[-1.66, 0, -0.12], [0, -4.25, 0], [-0.03, 0, -1.57]]}, {"site": "O2", "mean": -2.44, "tensor": [[-1.83, 0, 0.24], [0, -4.03, 0], [0.32, 0, -1.47]]}, {"site": "O3", "mean": -2.44, "tensor": [[-1.45, 0, 0.04], [0, -4.14, 0], [0.03, 0, -1.75]]}, {"site": "O4", "mean": -2.5, "tensor": [[-1.58, 0, -0.21], [0, -4.21, 0], [-0.16, 0, -1.73]]}, {"site": "O5", "mean": -2.74, "tensor": [[-2.28, 0, 0.16], [0, -4.26, 0], [-0.09, 0, -1.67]]}, {"site": "O6", "mean": -2.33, "tensor": [[-2.98, 0, -0.67], [0, -1.75, 0], [-0.73, 0, -2.25]]}, {"site": "O7", "mean": -2.2, "tensor": [[-1.86, 0, 0.49], [0, -1.67, 0], [0.75, 0, -3.07]]}, {"site": "O8", "mean": -2.36, "tensor": [[-3.22, 0, -0.88], [0, -1.75, 0], [-0.69, 0, -2.11]]}, {"site": "O9", "mean": -2.55, "tensor": [[-3.37, 0, -0.7], [0, -2.12, 0], [-0.48, 0, -2.14]]}, {"site": "O10", "mean": -2.2, "tensor": [[-1.83, 0, 0.5], [0, -1.64, 0], [0.71, 0, -3.12]]}, {"site": "O11", "mean": -2.61, "tensor": [[-2.82, 0, -0.65], [0, -2.3, 0], [-0.79, 0, -2.7]]}, {"site": "O12", "mean": -2.8, "tensor": [[-2.64, 0, 1.18], [0, -1.9, 0], [0.79, 0, -3.87]]}, {"site": "O13", "mean": -2.75, "tensor": [[-2.44, 0, 1.28], [0, -1.68, 0], [0.99, 0, -4.14]]}]}, "structure": {"cell": {"a": 8.758, "b": 3.819, "c": 8.625, "beta": 88.79}, "sites": [["Sr", "1a", 0, 0, 0], ["Sr", "1a", 0.1576, 0, 0.6026], ["Sr", "1a", 0.3724, 0, 0.2242], ["Sr", "1a", 0.7592, 0, 0.4372], ["La", "1a", 0.5974, 0, 0.8372], ["Mn", "1b", 0.0682, 0.5, 0.3152], ["Mn", "1b", 0.2863, 0.5, 0.9112], ["Mn", "1b", 0.4648, 0.5, 0.5287], ["Mn", "1b", 0.6865, 0.5, 0.127], ["Mn", "1b", 0.881, 0.5, 0.7186], ["O", "1a", 0.0406, 0, 0.3022], ["O", "1a", 0.3072, 0, 0.8876], ["O", "1a", 0.4556, 0, 0.5564], ["O", "1a", 0.7086, 0, 0.1301], ["O", "1a", 0.8713, 0, 0.72], ["O", "1b", 0.1065, 0.5, 0.7978], ["O", "1b", 0.1674, 0.5, 0.1197], ["O", "1b", 0.275, 0.5, 0.4268], ["O", "1b", 0.4855, 0.5, 1.0034], ["O", "1b", 0.5919, 0.5, 0.3225], ["O", "1b", 0.6395, 0.5, 0.6559], ["O", "1b", 0.8004, 0.5, 0.9311], ["O", "1b", 0.9469, 0.5, 0.5057]], "relaxed_in": "r²SCAN+U (U = 1.7 eV on Mn)", "starting_structure": "a calculated one from the Materials Project"}, "ground_state": {"method": "r²SCAN+U", "program": "dft", "energy_above_hull_meV_per_atom": 2, "magnetic_order": "antiferromagnetic"}, "notes_on_the_results": {"notes": ["Where the gap without exact exchange is narrow or closed, as it is here, HSE06's electronic permittivity can be far off."]}, "run_times": {"this_property": ["HSE06 single point (46 atoms, 18 k-points, spin-polarised): 31 min on 16 vCPUs (Intel Xeon).", "HSE06 DFPT permittivity and Born charges with their ground state (46 atoms, 18 k-points, further k-points of its own for the field's response, spin-polarised): 66 min on 32 vCPUs (Intel Xeon).", "Together these used 43 vCPU-hours."]}}